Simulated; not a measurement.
{"series": "In in place of P at the dislocations of InP", "what_changes": "the dislocation", "about": "These values are gathered from the members' own records, and the series may have further members that aren't given here. A pair of members is compared in the methods that have both. The methods disagree on it if two put it in opposite orders, each by more than any stated margin, and it's otherwise too close to tell if one is within that margin. Signs are counted likewise. A percentage is null where the mean size is within the margin. Agreement between methods doesn't show that they're right.", "quantities": [{"quantity": "the binding energy at the best place found, with the Fermi level at mid-gap unless a note says otherwise, in eV (positive for attraction)", "methods_and_checks": ["Plane-wave PAW DFT, on periodic arrays of dislocations 1 to 4 nm apart. r²SCAN relaxed the structures, and the other methods are single points. This kind of calculation missed its small check against measurements. In Si, r²SCAN binds neutral O 44% and neutral B 90% more strongly than measured, and neutral Au 53% more weakly, though measurements average over sites. A weaker check of sites, mostly against images of nitride alloys, passed with 9 of 10: in eight cases in GaN, AlN and diamond (four from one experiment) r²SCAN puts the solute on the observed side of the core, as its size alone would, and in GaN it picks the dislocation that gathers more Al, but not the one that gathers more Mg. Binding energies in other hosts, and the charge levels, are unchecked."], "members": [{"member": "30° Shockley partial (In core)", "note": "Its Fermi level is 65% of the way up the gap.", "r²SCAN": 1.19, "HSE06": 1.29, "dielectric-dependent r²SCAN hybrid": 1.21}, {"member": "30° Shockley partial (P core)", "note": "Its charge is 0 at the core and +1 in the perfect crystal.", "r²SCAN": 1.53, "HSE06": 1.51, "dielectric-dependent r²SCAN hybrid": 1.53}, {"member": "90° Shockley partial (In core; double period)", "note": "Its Fermi level is 64% of the way up the gap.", "r²SCAN": 1.87, "HSE06": 1.98, "dielectric-dependent r²SCAN hybrid": 1.9}, {"member": "90° Shockley partial (P core; double period)", "note": "Its charge is 0 at the core and +1 in the perfect crystal.", "r²SCAN": 2.05, "HSE06": 2.14, "dielectric-dependent r²SCAN hybrid": 2.14}, {"member": "perfect 60° dislocation (In core)", "note": "Its charge is −1 at the core and +1 in the perfect crystal. Its record lists doubts.", "r²SCAN": 1.48, "HSE06": 1.41, "dielectric-dependent r²SCAN hybrid": 1.5}, {"member": "perfect 60° dislocation (P core)", "note": "Its charge is +2 at the core and 0 in the perfect crystal. Its Fermi level is 63% of the way up the gap. Its record lists doubts.", "r²SCAN": 2.65, "HSE06": 2.94, "dielectric-dependent r²SCAN hybrid": 2.68}, {"member": "Lomer edge dislocation (In core)", "note": "Its charge is +2 at the core and +1 in the perfect crystal. Its record lists doubts.", "r²SCAN": 1.73, "HSE06": 1.98, "dielectric-dependent r²SCAN hybrid": 1.75}, {"member": "Lomer edge dislocation (P core)", "note": "Its charge is 0 at the core and +1 in the perfect crystal. Its record lists other doubts.", "r²SCAN": 1.33, "HSE06": 1.34, "dielectric-dependent r²SCAN hybrid": 1.31}, {"member": "perfect screw dislocation (glide set)", "note": "Its charge is 0 at the core and +1 in the perfect crystal.", "r²SCAN": 2.01, "HSE06": 2.05, "dielectric-dependent r²SCAN hybrid": 2.02}], "agreement": {"margin": 0.03, "all methods": {"on_each_member's_sign": {"agree": 9, "disagree": 0}, "on_each_pair's_order": {"agree": 34, "disagree": 0, "too_close_to_tell": 2}}, "HSE06 against r²SCAN": {"on_each_member's_sign": {"agree": 9, "disagree": 0}, "on_each_pair's_order": {"agree": 35, "disagree": 0, "too_close_to_tell": 1}, "mean_difference": 0.0889, "mean_absolute_difference_as_percent_of_the_mean_size": 6.2, "mean_absolute_difference_in_changes_between_members_as_percent_of_their_mean_size": 26.7}, "dielectric-dependent r²SCAN hybrid against r²SCAN": {"on_each_member's_sign": {"agree": 9, "disagree": 0}, "on_each_pair's_order": {"agree": 35, "disagree": 0, "too_close_to_tell": 1}, "mean_difference": 0.0222, "mean_absolute_difference_as_percent_of_the_mean_size": 1.5, "mean_absolute_difference_in_changes_between_members_as_percent_of_their_mean_size": 6.1}}}]}